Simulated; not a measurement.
{"formula": "Zr3NiPd3As4", "space_group": "Pm", "property": "Bader charges", "method": {"name": "r²SCAN, with Bader's analysis of the density", "program": "our DFT code", "known_error": "In our tests on over 100 crystals, our DFT code's and VASP's mean charges of an element differed by 0.01 e in the median, and by about 0.3 e at most, in perchlorates, where our DFT code's match a calculation with all the electrons."}, "notes": ["Sites are numbered by element in the order of the structure's list, and are given only where an element's atoms differ by 0.05 e or more.", "A Bader charge is not an oxidation state: in a salt it's usually smaller, and in an alloy it also counts how the atoms share the space.", "Our own script averages the atoms' charges, and gives any maximum of the density on a bond between two like atoms of a non-metal or metalloid to those atoms.", "Electrons between the atoms, as in an electride, count as an atom's unless the density has a maximum there."], "structure": {"cell": {"a": 6.604, "b": 3.902, "c": 7.593, "beta": 90.37}, "sites": [["Zr", "1a", 0, 0, 0], ["Zr", "1a", 0.4951, 0, 0.8688], ["Zr", "1b", 0.5673, 0.5, 0.4898], ["Ni", "1b", 0.6633, 0.5, 0.1232], ["Pd", "1a", 0.4045, 0, 0.2401], ["Pd", "1a", 0.8814, 0, 0.6126], ["Pd", "1b", 0.1794, 0.5, 0.7362], ["As", "1a", 0.2789, 0, 0.5508], ["As", "1a", 0.7927, 0, 0.2916], ["As", "1b", 0.2811, 0.5, 0.0623], ["As", "1b", 0.78, 0.5, 0.8192]], "relaxed_in": "r²SCAN", "starting_structure": "a calculated one from the Open Quantum Materials Database"}, "values": {"mean_charges_e": {"Zr": 1.67, "Ni": -0.16, "Pd": -0.47, "As": -0.86}, "charges_of_unlike_sites_e": {"Zr1": 1.64, "Zr2": 1.63, "Zr3": 1.73, "Pd1": -0.48, "Pd2": -0.42, "Pd3": -0.5, "As1": -0.73, "As2": -0.7, "As3": -0.88, "As4": -1.13}, "mean_basin_volumes_Å3": {"Zr": 14.0, "Ni": 13.3, "Pd": 18.5, "As": 21.2}}, "ground_state": {"method": "r²SCAN", "program": "our DFT code", "energy_above_hull_meV_per_atom": 19, "magnetic_order": "none"}, "run_times": {"this_property": ["Our DFT code, r²SCAN single point with Bader charges (11 atoms, 450 k-points): 35 s on 16 vCPUs (AMD EPYC)."]}}